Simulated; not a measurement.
{"formula": "FeRu3Si2", "space_group": "P4/mmm", "property": "Bader charges", "method": {"name": "r²SCAN, with Bader's analysis of the density", "program": "our DFT code", "known_error": "In our tests on over 100 crystals, our DFT code's and VASP's mean charges of an element differed by 0.01 e in the median, and by about 0.3 e at most, in perchlorates, where our DFT code's match a calculation with all the electrons."}, "notes": ["A Bader charge is not an oxidation state: in a salt it's usually smaller, and in an alloy it also counts how the atoms share the space.", "Our own script averages the atoms' charges, and gives any maximum of the density on a bond between two like atoms of a non-metal or metalloid to those atoms.", "Electrons between the atoms, as in an electride, count as an atom's unless the density has a maximum there.", "The remaining notes are on the crystal's structure and ground state.", "r²SCAN puts the magnetic metals Cr, Fe and Co too low in energy beside many of their compounds, so one that has been made can seem unstable, most of all where that element is among its competing phases.", "r²SCAN can give a metal moments that are too large, or that the real one lacks, and can choose the wrong order."], "values": {"mean_charges_e": {"Fe": 0.61, "Ru": -0.74, "Si": 0.81}, "mean_basin_volumes_Å3": {"Fe": 10.1, "Ru": 15.5, "Si": 9.6}}, "structure": {"cell": {"a": 2.929, "c": 8.822}, "sites": [["Fe", "1a", 0, 0, 0], ["Ru", "1d", 0.5, 0.5, 0.5], ["Ru", "2h", 0.5, 0.5, 0.1773], ["Si", "2g", 0, 0, 0.3315]], "relaxed_in": "r²SCAN", "starting_structure": "a calculated one from the Alexandria database"}, "ground_state": {"method": "r²SCAN", "program": "our DFT code", "energy_above_hull_meV_per_atom": 57, "magnetic_order": "antiferromagnetic"}, "run_times": {"this_property": ["Our DFT code, r²SCAN single point with Bader charges (12 atoms, 576 k-points, spin-polarised): 27 s on 16 vCPUs (AMD EPYC)."]}}